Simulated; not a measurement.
{"formula": "Y6SnSe2S3", "space_group": "C2/m", "property": "electric field gradients and quadrupole couplings", "method": {"name": "r²SCAN", "program": "dft", "known_error": "In our tests on 74 crystals, 83 quadrupole couplings of various elements lay typically 10% from the measured ones, and within 25% four times in five, though small ones can be far off."}, "notes": ["The gradients are for atoms at rest. Vzz is the tensor's principal value of largest size. A coupling is the size of eQVzz/h, for the isotope's tabulated quadrupole moment Q (Stone, IAEA, INDC(NDS)-0833, 2021). A site's number counts its element's sites in the structure's order.", "Spin–orbit coupling is left out, which can move the gradients at and beside Sn. In our tests it moved some heavy elements' by next to nothing, and Bi's in Bi₂Se₃ by over half."], "caution": "Some of these results are doubtful; see the notes after them.", "structure": {"cell": {"a": 17.712, "b": 4.03, "c": 8.15, "beta": 103.65}, "sites": [["Y", "4i", 0.1611, 0, 0.5941], ["Y", "4i", 0.1715, 0, 0.0704], ["Y", "4i", 0.4969, 0, 0.2646], ["Sn", "2a", 0, 0, 0], ["Se", "4i", 0.3301, 0, 0.6624], ["S", "2c", 0, 0, 0.5], ["S", "4i", 0.3328, 0, 0.1702]], "relaxed_in": "r²SCAN", "starting_structure": "a calculated one from the Alexandria database"}, "values": {"sites": {"Y1": {"Vzz_1e21_V_per_m2": -0.34, "asymmetry": 0.34}, "Y2": {"Vzz_1e21_V_per_m2": -5.25, "asymmetry": 0.05}, "Y3": {"Vzz_1e21_V_per_m2": 5.45, "asymmetry": 0.14}, "Sn": {"Vzz_1e21_V_per_m2": 3.9, "asymmetry": 0.3}, "Se": {"Vzz_1e21_V_per_m2": 3.29, "asymmetry": 0.53}, "S1": {"Vzz_1e21_V_per_m2": -1.64, "asymmetry": 0.37, "Vzz_axis": "at 47° to its shortest bond (to Y)", "isotope": "33S", "quadrupole_coupling_size_MHz": 2.75, "highest_NQR_line_MHz": 1.41}, "S2": {"Vzz_1e21_V_per_m2": -1.25, "asymmetry": 0.57, "Vzz_axis": "at 62° to its shortest bond (to Y)", "isotope": "33S", "quadrupole_coupling_size_MHz": 2.1, "highest_NQR_line_MHz": 1.11}}}, "ground_state": {"method": "r²SCAN", "program": "dft", "energy_above_hull_meV_per_atom": 38, "magnetic_order": "none"}, "notes_on_the_results": {"notes": ["By Löwdin's projections, S1's p orbital along the axis of Vzz holds 1.58 electrons, and the two across it 1.56 each on average; S2's p orbital along the axis of Vzz holds 1.59 electrons, and the two across it 1.56 each on average. These counts move charge from anions to cations, so they compare only between sites with like neighbours, and to about 0.03 electron. In our tests an imbalance of under 0.2 electron followed the gradient poorly.", "At Y1, Y2, Y3, Sn and Se, a coarser mesh of k-points may change the gradient by up to a quarter, or by 0.04 × 10²¹ V/m² where it is small."]}, "run_times": {"this_property": ["r²SCAN single point with electric field gradients, 2 runs (12 atoms): 11 s (288 k-points) and 24 s (756 k-points) on 16 vCPUs (AMD EPYC).", "r²SCAN single point (12 atoms, 288 k-points): 15 s on 16 vCPUs (AMD EPYC).", "Together these used 13 vCPU-minutes."]}}